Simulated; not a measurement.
{"material": "amorphous Ge₃₈As₂₃Te₃₉", "family": "selector and phase-change alloys", "design": {"base": "As", "second": "Ge", "second_percent": 38, "third": "Te", "third_percent": 39, "fourth": null, "fourth_percent": 0}, "nominal_atomic_percent": {"As": 23.0, "Ge": 38.0, "Te": 39.0}, "method": "One cell of this glass, which learned potentials quenched from the melt and DFT then relaxed. One cell's values scatter about the glass's. The melts were cooled under a load, which was chosen to bring six trial glasses near their measured densities. So fast a quench leaves more disorder than a real glass has, and the composition may really crystallise or unmix. VASP then calculated the cells in r²SCAN+rVV10 at one k-point, without spin. A cell counts as relaxed if no force is over 0.15 eV/Å. A learned potential proposes how the ions follow a strain or a field, and directions in which it slides are pinned. That can leave one cell's modulus a fifth too high. The moduli are Voigt's averages, an upper bound. Neighbours are counted within 0.4 Å of the sum of their covalent radii but not across four-membered rings, and their means are over the atoms. The mean bond length averages each kind of bond's median. The formation energy is from the elements' crystals and molecules, whose runs had their own cutoff and k-meshes, with no correction. The electrons' responses are plain r²SCAN's. The spectrum is of independent electrons on a finer mesh, with the empty bands raised by HSE06's shift. Tauc's line is fitted where α is 100,000 to 400,000 per cm. The index is at 1550 nm, from that spectrum alone. The index leaves out the defects' absorption, below the Tauc gap or under 0.25 eV in r²SCAN. A nearly gapless cell's index can be a fifth from the others'.", "check_against_measurements": {"summary": "Against measurements on chalcogenide films and glasses, this method's mean error, and its root-mean-square error in a change, were: density 3% low and 4% (32 cases, and 1 with no value); Young's modulus 14% low and 20% (32 cases); index 7% high and 11% (18 cases); dielectric constant κ 4% high and 24% (8 cases, and 2 with no value); Tauc gap 22% low and 29% (27 cases). Over amorphous materials of all sorts, they were 1% high and 2% for 50 bond lengths, and 1% high and 13% for 53 coordination numbers. Between like materials the Tauc gap did no better than predicting no change. There were too few cases to judge dielectric constant κ. No formation energy or thermal conductivity was compared.", "properties": {"density": {"bar": "met", "least_change_taken_as_resolved": "10%"}, "Young's modulus": {"bar": "missed, with an error in a change of 20%, against a bar of 13% and 44% for predicting no change", "least_change_taken_as_resolved": "22%"}, "refractive index": {"bar": "missed, with an error in a change of 11%, against a bar of 3.5% and 22% for predicting no change", "least_change_taken_as_resolved": "13%"}, "mean bond length": {"bar": "missed, with an error in a change of 2.7% among films, against a bar of 2% and 22% for predicting no change", "least_change_taken_as_resolved": "4%"}, "mean coordination number": {"bar": "missed, with an error in a change of 13% (15% among films), against a bar of 10% and 69% for predicting no change", "least_change_taken_as_resolved": "17%"}}, "failed": {"Tauc gap, between like materials": "an error in a change of 29%, against a bar of 9% and 24% for predicting no change"}}, "atoms_in_the_cell": {"As": 22, "Ge": 37, "Te": 38}, "density_g_per_cm3": 5.339, "youngs_modulus_gpa": 30.644, "mean_coordination": 3.031, "mean_bond_length_angstrom": 2.606, "formation_energy_ev_per_atom": 0.068, "static_dielectric_constant": 22.743, "refractive_index": 4.575, "tauc_gap_ev": 0.573, "bulk_modulus_gpa": 23.131, "shear_modulus_gpa": 11.978, "electronic_dielectric_constant": 15.702, "hse06_gap_between_levels_at_gamma_ev": 0.819, "failures": [], "structure_from_the_learned_potential": {"cubic_cell_side_angstrom": 14.185, "positions_angstrom": {"As": [[0.255, 12.136, 10.426], [2.575, 4.817, 3.402], [1.709, 4.778, 13.683], [0.07, 5.805, 6.409], [12.365, 13.356, 10.325], [8.653, 3.262, 11.757], [1.47, 2.498, 0.378], [14.048, 4.454, 10.65], [1.615, 6.153, 1.549], [12.647, 12.214, 6.577], [5.595, 3.253, 1.182], [6.192, 1.887, 8.673], [2.225, 7.515, 11.832], [2.787, 11.518, 12.09], [9.13, 13.786, 8.404], [2.837, 11.679, 7.629], [8.135, 2.869, 7.477], [3.922, 7.065, 1.361], [10.506, 2.397, 10.307], [3.239, 9.377, 2.01], [12.38, 2.664, 2.312], [7.552, 1.13, 12.406]], "Ge": [[7.418, 11.979, 7.696], [9.163, 12.652, 1.27], [7.028, 0.787, 4.558], [12.259, 11.048, 14.09], [8.138, 8.314, 6.027], [10.059, 2.409, 3.218], [6.313, 6.726, 12.04], [8.768, 8.186, 13.982], [6.6, 1.172, 2.096], [7.407, 11.299, 12.79], [4.201, 5.81, 7.308], [13.542, 5.057, 12.977], [7.357, 0.225, 10.088], [11.76, 4.502, 9.846], [12.233, 9.745, 6.745], [4.557, 7.623, 5.623], [2.758, 11.233, 5.228], [3.267, 2.902, 1.982], [0.402, 11.544, 8.041], [10.476, 1.729, 7.76], [7.083, 3.113, 5.308], [11.064, 12.248, 8.539], [5.438, 7.1, 9.215], [5.264, 2.111, 13.156], [2.174, 13.054, 13.98], [1.337, 9.623, 12.684], [0.37, 4.26, 4.502], [12.517, 7.3, 12.512], [13.984, 2.042, 10.963], [3.513, 12.651, 2.005], [10.128, 9.746, 3.172], [5.854, 13.331, 6.155], [2.925, 1.091, 13.104], [0.645, 0.465, 3.016], [4.266, 7.703, 13.175], [6.857, 3.703, 10.166], [12.062, 1.059, 12.358]], "Te": [[8.631, 10.838, 5.125], [5.241, 11.463, 4.388], [0.657, 12.074, 3.941], [2.27, 1.254, 10.62], [10.549, 6.492, 10.958], [5.784, 13.359, 0.67], [12.651, 5.169, 2.949], [0.314, 8.935, 7.775], [13.322, 0.938, 8.605], [4.637, 3.621, 5.91], [11.754, 8.228, 4.742], [13.744, 13.52, 13.977], [10.469, 9.727, 8.738], [8.986, 1.526, 1.018], [11.917, 4.758, 7.208], [10.095, 12.392, 12.924], [1.893, 4.796, 7.999], [0.749, 9.651, 1.033], [13.82, 1.836, 5.155], [4.756, 4.327, 11.597], [3.506, 14.151, 7.098], [7.912, 5.348, 8.406], [5.958, 12.267, 10.069], [3.333, 0.781, 3.514], [5.831, 9.175, 7.373], [8.762, 4.58, 3.977], [11.259, 8.083, 0.55], [11.665, 3.426, 13.945], [8.201, 9.034, 11.577], [4.654, 10.316, 13.538], [7.715, 10.09, 1.229], [7.565, 5.954, 0.129], [9.606, 0.326, 4.761], [13.299, 9.857, 11.352], [2.3, 8.659, 4.56], [3.32, 8.722, 9.795], [11.513, 11.933, 2.518], [6.496, 7.335, 3.972]]}}, "structure_relaxed_by_dft": {"cubic_cell_side_angstrom": 14.189, "positions_angstrom": {"As": [[0.245, 12.115, 10.321], [2.633, 4.833, 3.413], [1.763, 4.736, 13.706], [0.108, 5.692, 6.496], [12.35, 13.335, 10.285], [8.669, 3.312, 11.778], [1.484, 2.494, 0.445], [14.086, 4.467, 10.703], [1.658, 6.133, 1.555], [12.538, 12.243, 6.514], [5.618, 3.255, 1.161], [6.196, 1.917, 8.653], [2.184, 7.462, 11.865], [2.816, 11.512, 12.079], [9.108, 13.824, 8.402], [2.795, 11.624, 7.62], [8.116, 2.899, 7.418], [3.945, 7.096, 1.376], [10.526, 2.403, 10.331], [3.153, 9.382, 1.962], [12.445, 2.678, 2.211], [7.582, 1.152, 12.394]], "Ge": [[7.361, 12.046, 7.745], [9.054, 12.764, 1.209], [7.035, 0.785, 4.541], [12.304, 11.18, 14.009], [8.175, 8.256, 6.103], [10.148, 2.41, 3.234], [6.405, 6.576, 12.068], [8.829, 8.154, 14.032], [6.625, 1.183, 2.079], [7.222, 11.436, 12.437], [4.189, 5.758, 7.368], [13.588, 5.096, 13.021], [7.357, 0.286, 10.086], [11.797, 4.518, 9.926], [12.071, 9.78, 6.619], [4.528, 7.596, 5.692], [2.766, 11.224, 5.213], [3.311, 2.873, 2.024], [0.334, 11.528, 7.932], [10.49, 1.793, 7.748], [7.065, 3.152, 5.238], [11.019, 12.237, 8.526], [5.285, 7.107, 9.333], [5.257, 2.126, 13.124], [2.225, 13.012, 14.029], [1.324, 9.617, 12.668], [0.417, 4.221, 4.495], [12.6, 7.357, 12.565], [13.995, 2.034, 11.043], [3.576, 12.546, 2.047], [10.079, 10.294, 3.294], [5.845, 13.348, 6.164], [2.939, 1.066, 13.171], [0.739, 0.47, 2.993], [4.299, 7.624, 13.124], [6.871, 3.734, 10.165], [11.952, 1.052, 12.339]], "Te": [[8.695, 10.964, 5.408], [5.282, 11.385, 4.461], [0.685, 12.074, 3.906], [2.26, 1.21, 10.668], [10.55, 6.459, 11.075], [5.888, 13.304, 0.691], [12.712, 5.158, 2.914], [0.198, 8.934, 7.53], [13.341, 0.982, 8.634], [4.592, 3.593, 5.913], [11.523, 8.396, 4.424], [13.785, 13.583, 14.005], [10.466, 9.69, 8.758], [9.007, 1.54, 1.029], [11.882, 4.824, 7.259], [10.005, 12.405, 12.878], [1.913, 4.474, 7.929], [0.646, 9.546, 1.003], [13.889, 1.807, 5.13], [4.706, 4.284, 11.563], [3.446, 14.109, 7.088], [7.891, 5.377, 8.348], [5.85, 12.331, 10.104], [3.417, 0.739, 3.549], [5.849, 9.091, 7.473], [8.894, 4.594, 4.029], [11.293, 8.029, 0.617], [11.659, 3.465, 13.913], [8.148, 9.038, 11.615], [4.718, 10.251, 13.475], [7.975, 9.904, 1.616], [7.66, 5.896, 0.235], [9.648, 0.361, 4.815], [13.321, 9.865, 11.267], [2.293, 8.656, 4.521], [3.128, 8.678, 9.743], [11.587, 12.231, 2.348], [6.511, 7.287, 4.1]]}}, "run_times": ["melt and quench on a learned NEP in LAMMPS, and an anneal on PET-MAD-S 1.6, 6 runs (97 to 103 atoms): 730 to 1,059 s each on 4 vCPUs (AMD EPYC, Intel Xeon).", "r²SCAN+rVV10 relaxation in VASP, 6 runs (97 to 103 atoms): 536 to 1,422 s each on 16 vCPUs (AMD EPYC, Intel Xeon).", "r²SCAN response to a field in VASP, 3 runs (97 to 103 atoms): 2,798 to 3,577 s each on 16 vCPUs (AMD EPYC).", "r²SCAN+rVV10 force constants in VASP, 3 runs (97 to 103 atoms): 661 to 950 s each on 16 vCPUs (AMD EPYC, Intel Xeon).", "r²SCAN+rVV10 elastic constants in VASP, 6 runs (97 to 103 atoms): 694 to 1,572 s each on 16 vCPUs (AMD EPYC).", "HSE06 levels in VASP, 4 runs (97 to 103 atoms): 201 to 470 s each on 16 vCPUs (AMD EPYC, Intel Xeon).", "r²SCAN optical spectrum in VASP, 4 runs (97 to 103 atoms): 552 to 908 s each on 16 vCPUs (AMD EPYC, Intel Xeon).", "r²SCAN response to a field in VASP, with no result: 105 s on 16 vCPUs (AMD EPYC)."]}